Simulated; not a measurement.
{"material": "Two layers of PtSe₂, parallel", "series": ["One layer on PtSe₂, parallel, on a common lattice: the upper layer changes", "PtSe₂ on one layer, parallel, on a common lattice: the lower layer changes", "Bilayers of one compound, octahedral (T), with a centre of inversion: the compound changes"], "method": "Plane-wave PAW DFT in VASP, with static nuclei and a dipole correction, for a free-standing stack. It's relaxed in r²SCAN+rVV10 at 400 eV and 12×12 k-points, and again in each of rev-vdW-DF2, optB86b-vdW and LDA, on that method's own lattice. The lattice is the lone layer's. HSE06-D3(BJ) gives single points on the r²SCAN+rVV10 structures, at 350 eV and 9×9 k-points. Levels are generalised Kohn–Sham ones, on the mesh and the lines of symmetry, or for HSE06 on its mesh and at the main method's edges and valleys. Spin–orbit coupling is left out unless it's named, and starts with spin were tried in r²SCAN+rVV10. Each layer's type of structure is assumed, and it may never have been made in that form. The whole upper layer is shifted along the cell's long diagonal, and at each shift only its mean place in the plane is held. Each stacking keeps its symmetry, which in the hollows is threefold. Barriers and stresses are read from a Fourier series through those energies and slopes. Real bilayers switch by moving their walls, so the barrier gives no coercive field. The FFT grids are set by hand, so that compared runs share them, and VASP warns wherever one is under its accurate size.", "definitions": "In the eclipsed stacking the facing anions lie over each other, and the hollow ones are a third and two thirds of the cell's long diagonal from it. A stacking's letters are its planes' sites from the bottom, with capitals for the anions and a space between layers. Two layers are parallel if the sites run the same way from the first plane of each to its second. The binding energy is against the layers alone on the same lattice, per area of one interface, and a spacing is between the facing planes of atoms.", "known_errors": ["Against measurements, r²SCAN+rVV10's mean absolute error, as a share of their mean, is 16% for the steps of BN's and four dichalcogenides' parallel stacks of 2 to 6 layers (chiefly Wang et al., arXiv:2108.07659, and Cao et al., arXiv:2407.20303; 14 values, mostly too low; 18% in changes between like cases, with 13 of 16 the right way; mark met); 2.8% for a BN bilayer's steps up to 1.7 GPa (arXiv:2609.30491; 5 values, mostly too high; 13% in changes between like cases, with 10 of 10 the right way; mark met); 6% for the splittings at K between the layers of WSe₂ (2 values; 36% in changes between like cases, with 1 of 1 the right way; mark met); 7% for bilayers' shear modes (10 values, mostly too low; 29% in changes between like cases, with 4 of 4 the right way; mark met); 6% for their breathing modes (7 values, mostly too low; 48% in changes between like cases, with 5 of 5 the right way; mark met); 51% for a shear wall's width in WS₂ (Weston et al., arXiv:1911.12664, who don't define it; 1 value, too high; mark missed); 0.3% for hexagonal layers' lattice constants, against their bulk crystals' (11 values, mostly too high; 2.2% in changes between like cases, with 53 of 53 the right way; mark met); 1.6% for the distances between layers' middles, against their bulk crystals' (13 values, mostly too high; 3.4% in changes between like cases, with 67 of 67 the right way; mark met). The marks are our own, and were set beforehand.", "Barriers and binding energies weren't checked against measurements. In an early sample of these bilayers, the bridge's energy differs from the RPA's by 6% (40 cases, and 30% at worst) in r²SCAN+rVV10, and by 77% (40 cases, mostly above, and 124% at worst) in HSE06-D3(BJ). Neither the RPA nor HSE06-D3(BJ) has its own spacings, on which that energy depends steeply.", "The LDA has no long-range dispersion. Its binding energies in an early sample of bilayers differ from r²SCAN+rVV10's by 34% (144 cases, mostly below, and 50% at worst).", "In an early sample, Quantum ESPRESSO differs from VASP by 7% (47 cases, mostly below, and at worst −9.9 against +1.9 mV) in the step, and 11% (56 cases, mostly below, and 18% at worst) in the bridge's energy. Each such percentage is the sum of the differences' sizes over the sum of the values'. A later case can differ by more than the sample's worst.", "A Janus layer's own step differs between the codes through Quantum ESPRESSO's potentials, which were made for PBE. In one MoSSe layer its step is 11% under VASP's with PseudoDojo's and 5% over with SG15's, while harder potentials move VASP's by under 2%.", "Band edges and gaps weren't checked against measurements. These methods' gaps, HSE06's included, are usually under a free layer's quasiparticle gap."], "doubts": ["Some of these results are doubtful; see the notes after them."], "layers_from_the_bottom": [{"layer": "PtSe₂", "structure": "octahedral (T)", "r²SCAN+rVV10": {"own_lattice_constant_A": 3.687, "strain_percent": 0.0, "size_of_its_own_step_V": 0.0}}], "symmetry": "The pair has a centre of inversion at every shift, so no stacking has a dipole, and it isn't a sliding ferroelectric.", "lattice_constant_A": {"r²SCAN+rVV10": 3.687, "rev-vdW-DF2": 3.713, "optB86b-vdW": 3.71, "LDA": 3.679}, "binding_energy_in_the_lower_hollow_meV_per_A2": {"r²SCAN+rVV10": 20.04, "LDA": 20.87}, "stackings": {"first hollow": {"sites": "AbC AbC", "spacing_A": {"r²SCAN+rVV10": 2.856, "rev-vdW-DF2": 2.568, "optB86b-vdW": 2.58, "LDA": 2.332}, "upward_force_left_on_the_upper_layer_eV_per_A_per_cell": {"HSE06-D3(BJ)": -0.178}, "shear_mode_of_rigid_layers_per_cm": {"r²SCAN+rVV10": 19.3, "optB86b-vdW": 25.6, "LDA": 33.4}, "breathing_mode_of_rigid_layers_per_cm": {"r²SCAN+rVV10": 21.3, "rev-vdW-DF2": 26.3, "optB86b-vdW": 25.7, "LDA": 35.5}, "gap_eV": {"r²SCAN+rVV10": 0.715, "LDA": 0.133, "HSE06": 1.073}, "valence_and_conduction_edges_against_the_vacuum_above_eV": {"r²SCAN+rVV10": [-5.35, -4.635], "LDA": [-4.944, -4.811], "HSE06": [-5.502, -4.429]}, "their_places": {"r²SCAN+rVV10": ["0.21 of the way from Γ to K, with 50% and 50% on the layers from the bottom", "0.50 of the way from Γ to M, with 50% and 50% on the layers from the bottom"], "rev-vdW-DF2 with spin–orbit coupling": ["0.21 of the way from Γ to K, with 50% and 50% on the layers from the bottom", "0.52 of the way from Γ to M, with 50% and 50% on the layers from the bottom"], "HSE06": ["0.21 of the way from Γ to K, with 50% and 50% on the layers from the bottom", "0.50 of the way from Γ to M, with 50% and 50% on the layers from the bottom"]}}, "second hollow": {"sites": "AbC BcA", "energy_over_the_first_hollow_meV_per_cell": {"r²SCAN+rVV10": 18.03, "LDA": 99.22, "HSE06-D3(BJ)": 71.44}, "spacing_A": {"r²SCAN+rVV10": 3.146, "rev-vdW-DF2": 3.055, "optB86b-vdW": 3.056, "LDA": 2.949}, "upward_force_left_on_the_upper_layer_eV_per_A_per_cell": {"HSE06-D3(BJ)": -0.145}, "shear_mode_of_rigid_layers_per_cm": {"r²SCAN+rVV10": 12.4, "optB86b-vdW": 11.5, "LDA": 11.1}, "breathing_mode_of_rigid_layers_per_cm": {"r²SCAN+rVV10": 25.8, "rev-vdW-DF2": 26.3, "optB86b-vdW": 26.3, "LDA": 28.1}, "gap_eV": {"r²SCAN+rVV10": 0.972, "rev-vdW-DF2": 0.667, "rev-vdW-DF2 with spin–orbit coupling": 0.636, "optB86b-vdW": 0.691, "LDA": 0.6, "HSE06": 1.367}, "valence_and_conduction_edges_against_the_vacuum_above_eV": {"r²SCAN+rVV10": [-5.555, -4.583], "rev-vdW-DF2": [-5.43, -4.763], "rev-vdW-DF2 with spin–orbit coupling": [-5.38, -4.743], "optB86b-vdW": [-5.388, -4.698], "LDA": [-5.346, -4.746], "HSE06": [-5.738, -4.371]}, "their_places": {"r²SCAN+rVV10": ["0.24 of the way from Γ to K, with 50% and 50% on the layers from the bottom", "0.72 of the way from Γ to K, with 50% and 50% on the layers from the bottom"], "rev-vdW-DF2 with spin–orbit coupling": ["0.24 of the way from Γ to K, with 50% and 50% on the layers from the bottom", "0.50 of the way from Γ to M, with 50% and 50% on the layers from the bottom"], "HSE06": ["0.24 of the way from Γ to K, with 50% and 50% on the layers from the bottom", "0.48 of the way from Γ to M, with 50% and 50% on the layers from the bottom"]}}, "bridge": {"sites": "midway between the hollows", "energy_over_the_first_hollow_meV_per_cell": {"r²SCAN+rVV10": 31.4, "LDA": 99.51, "HSE06-D3(BJ)": 82.91}, "spacing_A": {"r²SCAN+rVV10": 3.175, "LDA": 2.883}, "upward_force_left_on_the_upper_layer_eV_per_A_per_cell": {"HSE06-D3(BJ)": -0.146}}, "eclipsed": {"sites": "AbC CaB", "energy_over_the_first_hollow_meV_per_cell": {"r²SCAN+rVV10": 102.56, "LDA": 176.43, "HSE06-D3(BJ)": 221.87}, "spacing_A": {"r²SCAN+rVV10": 3.796, "rev-vdW-DF2": 3.68, "optB86b-vdW": 3.678, "LDA": 3.616}, "upward_force_left_on_the_upper_layer_eV_per_A_per_cell": {"HSE06-D3(BJ)": -0.113}}}, "sliding_between_the_hollows": {"methods_agree_on_the_lower_hollow": "yes", "barrier_from_the_lower_hollow_meV_per_cell": {"r²SCAN+rVV10": 31.52, "LDA": 104.26}, "barrier_from_the_lower_hollow_meV_per_A2": {"r²SCAN+rVV10": 2.677, "LDA": 8.897}, "barrier_from_the_higher_hollow_meV_per_cell": {"r²SCAN+rVV10": 13.49, "LDA": 5.05}, "largest_shear_stress_out_of_the_lower_hollow_MPa": {"r²SCAN+rVV10": 645.0, "LDA": 2034.0}}, "r²SCAN+rVV10_along_the_long_diagonal": {"shift_from_the_eclipsed_stacking_A": [0.0, 1.064, 2.129, 2.661, 3.193, 3.725, 4.258, 5.322], "energy_meV_per_cell": [102.56, 71.21, 0.0, 18.51, 31.4, 26.26, 18.03, 70.58], "spacing_A": [3.796, 3.485, 2.856, 3.025, 3.175, 3.182, 3.146, 3.506]}, "r²SCAN+rVV10_structure_in_the_first_hollow": {"cell_A": [[3.1932, -1.8436, 0.0], [3.1932, 1.8436, 0.0], [0.0, 0.0, 23.0]], "fractional_positions": {"Se": "0.0000 0.0000 0.3226; 0.6667 0.6667 0.4379; 0.0000 0.0000 0.5621; 0.6667 0.6667 0.6774", "Pt": "0.3333 0.3333 0.3806; 0.3333 0.3333 0.6194"}}, "notes_on_the_results": {"doubts": ["In LDA the gap in the first hollow is under 0.15 eV, or closed (bands that overlap can show as a negative gap, or as a small positive one). So small a gap is rough, since the k-mesh and the smearing can move it by a few hundredths of an eV or more."]}, "run_times": ["r²SCAN+rVV10 relaxation in VASP, 6 runs (3 to 6 atoms): 47 to 459 s each on 8 vCPUs (AMD EPYC).", "r²SCAN+rVV10 relaxation in VASP, 6 runs (6 atoms): 221 to 763 s each on 16 vCPUs (AMD EPYC).", "r²SCAN+rVV10 single point and bands in VASP, 2 runs (6 atoms): 102 to 133 s each on 16 vCPUs (AMD EPYC).", "r²SCAN+rVV10 single points in VASP, 2 runs (6 atoms): 370 to 760 s each on 8 vCPUs (AMD EPYC).", "rev-vdW-DF2 relaxation in VASP, 10 runs (3 to 6 atoms): 28 to 283 s each on 8 vCPUs (AMD EPYC, Intel Xeon).", "rev-vdW-DF2 single point and bands in VASP, 2 runs (6 atoms): 56 to 81 s each on 8 vCPUs (AMD EPYC).", "rev-vdW-DF2 single point and bands with spin–orbit coupling in VASP, 2 runs (6 atoms): 193 to 205 s each on 16 vCPUs (AMD EPYC).", "rev-vdW-DF2 single points in VASP, 2 runs (6 atoms): 225 to 259 s each on 8 vCPUs (AMD EPYC, Intel Xeon).", "optB86b-vdW relaxation in VASP, 10 runs (3 to 6 atoms): 22 to 370 s each on 8 vCPUs (AMD EPYC, Intel Xeon).", "optB86b-vdW single point and bands in VASP, 2 runs (6 atoms): 86 to 252 s each on 8 vCPUs (AMD EPYC).", "optB86b-vdW single points in VASP, 2 runs (6 atoms): 208 to 238 s each on 8 vCPUs (AMD EPYC, Intel Xeon).", "LDA relaxation in VASP, 10 runs (3 to 6 atoms): 20 to 358 s each on 8 vCPUs (AMD EPYC, Intel Xeon).", "LDA single point and bands in VASP, 2 runs (6 atoms): 48 to 49 s each on 8 vCPUs (AMD EPYC).", "LDA single points in VASP, 2 runs (6 atoms): 145 to 161 s each on 8 vCPUs (AMD EPYC).", "HSE06-D3(BJ) single point in VASP, 4 runs (6 atoms): 418 to 1,007 s each on 32 vCPUs (AMD EPYC).", "r²SCAN+rVV10 single points with spin in VASP, 2 runs (6 atoms): 237 to 329 s each on 8 vCPUs (AMD EPYC).", "r²SCAN+rVV10 single points of the layers, together and alone, in VASP, 2 runs (6 atoms): 224 to 263 s each on 8 vCPUs (AMD EPYC, Intel Xeon)."]}